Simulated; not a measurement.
{"formula": "Ac2FeSnO6", "space_group": "P2_1/c", "property": "orbital make-up of the electronic states", "method": {"name": "r²SCAN+U (U = 2.5 eV on Fe), with Löwdin's projections of the states", "program": "our DFT code", "known_error": "In our tests on eleven compounds of Cr to Ni, VASP's U, which acts on other orbitals than our DFT code's, gave the d states 1 to 9 points more of the valence edge, in one made the lowest empty state another band's, and moved the d states' centre up by up to 0.4 eV and the anion's p down by up to 0.6 in the five where those were compared, while another choice of orbitals often changes a share by 10 to 60% of itself."}, "notes": ["Our DFT code projects the states on free atoms' orbitals, made orthogonal by Löwdin's method, and our own script averages over energy, so counts and shares are approximate.", "A shell's centre is the mean energy of the middle 80% of its filled states, over all its element's atoms, and its marks are the means around their 10% and 90% points. Its count includes its share of the bonds, so a formally empty shell has one too.", "What a shell has below the lowest energy that is counted, as in the 2s bands of N, O and F, is left out, so its count can be short.", "Energies are from the valence-band top, and states are counted down to −12 eV, or −17 for Sn 5s. A shell may have gaps between its marks, so its centre is a mean and needn't be a level. Weight in a distant band can pull a mark far out, and the centre too.", "The U lowers the filled states of the shell that it acts on and raises the empty ones, so these figures depend on its size.", "The shares of the highest filled and the lowest empty state are means over any states that are degenerate with them. Those within 0.3 eV can differ, since a flatter band nearby can outweigh that state.", "The d shell of Ac is wide enough to take in part of the neighbours' states, so its weight in the filled states can be too high.", "The f shell of Ac is empty in the free atom, so its count is mixed in from other states, and its weight in the filled states depends much on the projection.", "These states are calculated without spin–orbit coupling, which would split Sn 5p.", "The remaining notes are on the crystal's structure and ground state.", "In our tests on oxides, the gap in r²SCAN with a U missed measured ones by 0.5 eV on average, and was about as often too wide as too narrow.", "r²SCAN+U can choose the wrong magnetic order, or give one to a crystal that really has none."], "caution": "Some of these results are doubtful; see the notes after them.", "values": {"filled_shells": {"Fe 3d": {"electrons_per_atom": 6.1, "centre_eV": -3.44, "lower_mark_eV": -5.8, "upper_mark_eV": -0.4}, "Ac 6d": {"electrons_per_atom": 1.1, "centre_eV": -4.09, "lower_mark_eV": -6.1, "upper_mark_eV": -2.7}, "Ac 5f": {"electrons_per_atom": 0.4, "centre_eV": -3.75, "lower_mark_eV": -6.7, "upper_mark_eV": -2.3}, "Sn 5s": {"electrons_per_atom": 0.6, "centre_eV": -7.96, "lower_mark_eV": -8.3, "upper_mark_eV": -5.2}, "Sn 5p": {"electrons_per_atom": 0.8, "centre_eV": -5.36, "lower_mark_eV": -6.3, "upper_mark_eV": -3.3}, "O 2p": {"electrons_per_atom": 4.9, "centre_eV": -3.59, "lower_mark_eV": -6.0, "upper_mark_eV": -2.2}}, "shares_within_0.3_eV_of_the_valence_band_top_percent": {"Fe 3d": 85, "O 2p": 12, "Ac 6d": 1, "Ac 5f": 1, "the rest": 1}, "shares_within_0.3_eV_of_the_conduction_band_bottom_percent": {"Sn 5s": 21, "O 2p": 14, "Fe 3d": 1, "Ac 5f": 1, "Ac 6d": 1, "the rest": 61}, "shares_of_the_highest_filled_state_percent": {"Fe 3d": 82, "O 2p": 15, "Ac 5f": 1, "Ac 6d": 1, "the rest": 1}, "shares_of_the_lowest_empty_state_percent": {"Sn 5s": 20, "O 2p": 12, "Ac 5f": 1, "Fe 3d": 1, "the rest": 66}}, "structure": {"cell": {"a": 5.836, "b": 5.902, "c": 9.951, "beta": 125.71}, "sites": [["Fe", "2a", 0, 0, 0], ["Ac", "4e", 0.2413, 0.04, 0.7497], ["Sn", "2d", 0.5, 0, 0.5], ["O", "4e", 0.1774, 0.2035, 0.4578], ["O", "4e", 0.2574, 0.7177, 0.4593], ["O", "4e", 0.3277, 0.0177, 0.2494]], "relaxed_in": "r²SCAN+U (U = 2.5 eV on Fe)", "starting_structure": "a calculated one from the Alexandria database"}, "ground_state": {"method": "r²SCAN+U", "program": "our DFT code", "energy_above_hull_meV_per_atom": 3, "magnetic_order": "antiferromagnetic"}, "notes_on_the_results": {"notes": ["The rest of the states lies in shells that aren't named, such as most elements' outer s, or in no orbital, as between the atoms. At the conduction-band bottom it is so large that the named shells are a poor description. Most metals' empty p shells aren't projected on, so their neighbours' counts and shares take in part of that weight.", "The remaining notes are on the crystal's structure and ground state.", "The electrons with a U may settle in several states, and this is the lowest that a search found in this cell."]}, "run_times": {"this_property": ["Our DFT code, r²SCAN+U single point with density of states (20 atoms, 75 k-points, 700-point k-mesh for the density of states, spin-polarised): 5.6 min on 16 vCPUs (Intel Xeon)."]}}